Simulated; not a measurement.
{"series": "Loss of X from Si(NH2)2X2 as a radical, in the gas", "what_changes": "the ligand X", "about": "These values are gathered from the members' own records, and the series may have further members that aren't given here. A pair of members is compared in the methods that have both. The methods disagree on it if two put it in opposite orders, each by more than any stated margin, and it's otherwise too close to tell if one is within that margin. Signs are counted likewise. A percentage is null where the mean size is within the margin. Agreement between methods doesn't show that they're right.", "quantities": [{"quantity": "the reaction's enthalpy at 298 K, in kJ/mol", "methods_and_checks": ["Single points, in Gaussian bases, on PBE0-D3(BJ) structures, with shared vibrational and spin–orbit terms. CCSD(T) is in a triple-zeta basis, with MP2's correction to quadruple zeta. A member may never have been made. The check that follows covers only the members that are marked as within it. On 36 measured main-group bond enthalpies (nearly all to H, halogens or alkyls, and none of them to Ga or In), ωB97M-V is off by a mean of 10 kJ/mol (3.1%), and passes the marks that were set beforehand."], "members": [{"member": "SiMe2(NH2)2 (X = Me)", "note": "It's within the check.", "ωB97M-V": 396.8, "PBE0-D3(BJ)": 373.6, "r²SCAN-D4": 357.1, "ωB97M(2)": 395.3, "CCSD(T)": 387.2}, {"member": "SiCl2(NH2)2 (X = Cl)", "note": "It's within the check.", "ωB97M-V": 490.9, "PBE0-D3(BJ)": 470.5, "r²SCAN-D4": 469.0, "ωB97M(2)": 484.8, "CCSD(T)": 478.2}, {"member": "Si(NH2)2(NMe2)2 (X = NMe2, dimethylamido)", "ωB97M-V": 420.2, "PBE0-D3(BJ)": 390.1, "r²SCAN-D4": 374.9, "ωB97M(2)": 421.6, "CCSD(T)": 418.9}], "agreement": {"margin": 4.0, "all methods": {"on_each_member's_sign": {"agree": 3, "disagree": 0}, "on_each_pair's_order": {"agree": 3, "disagree": 0}}, "PBE0-D3(BJ) against ωB97M-V": {"on_each_member's_sign": {"agree": 3, "disagree": 0}, "on_each_pair's_order": {"agree": 3, "disagree": 0}, "mean_difference": -24.6, "mean_absolute_difference_as_percent_of_the_mean_size": 5.6, "mean_absolute_difference_in_changes_between_members_as_percent_of_their_mean_size": 10.3}, "r²SCAN-D4 against ωB97M-V": {"on_each_member's_sign": {"agree": 3, "disagree": 0}, "on_each_pair's_order": {"agree": 3, "disagree": 0}, "mean_difference": -35.6, "mean_absolute_difference_as_percent_of_the_mean_size": 8.2, "mean_absolute_difference_in_changes_between_members_as_percent_of_their_mean_size": 24.9}, "ωB97M(2) against ωB97M-V": {"on_each_member's_sign": {"agree": 3, "disagree": 0}, "on_each_pair's_order": {"agree": 3, "disagree": 0}, "mean_difference": -2.07, "mean_absolute_difference_as_percent_of_the_mean_size": 0.7, "mean_absolute_difference_in_changes_between_members_as_percent_of_their_mean_size": 8.0}, "CCSD(T) against ωB97M-V": {"on_each_member's_sign": {"agree": 3, "disagree": 0}, "on_each_pair's_order": {"agree": 3, "disagree": 0}, "mean_difference": -7.87, "mean_absolute_difference_as_percent_of_the_mean_size": 1.8, "mean_absolute_difference_in_changes_between_members_as_percent_of_their_mean_size": 12.1}}}, {"quantity": "the length of the bond that breaks, in Å", "methods_and_checks": ["Relaxed in PBE0-D3(BJ), in the DFT code. On 33 measured gas-phase bond lengths, PBE0-D3(BJ) is off by a mean of 0.009 Å (0.5%), and passes the marks that were set beforehand."], "members": [{"member": "SiMe2(NH2)2 (X = Me)", "PBE0-D3(BJ)": 1.871}, {"member": "SiCl2(NH2)2 (X = Cl)", "PBE0-D3(BJ)": 2.057}, {"member": "Si(NH2)2(NMe2)2 (X = NMe2, dimethylamido)", "PBE0-D3(BJ)": 1.721}]}]}